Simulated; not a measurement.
{"formula": "K2SnSe3", "space_group": "P-1", "property": "effective masses", "method": {"name": "r²SCAN+rVV10 without spin–orbit coupling or phonons, as the bare bands' conductivity masses, averaged over each edge's carriers at 300 K", "program": "The DFT code and BoltzTraP2 26.3.1", "known_error": "In our tests against HSE06 with spin–orbit coupling, r²SCAN's mean masses were 8% off for the electrons of 12 semiconductors and 13% off for the holes of nine, which were mostly too light."}, "notes": ["A carrier's mass is the harmonic mean over directions.", "The distance to the next band is the least at one k-point, among the states within 0.1 eV of the edge.", "Spin–orbit coupling on its heavy atoms can change the masses markedly.", "The remaining notes are on the crystal's structure and ground state.", "A real form can lie above another if it is made at high pressure or temperature. DFT can also misrank two forms, as r²SCAN puts rutile above anatase, and hcp Co above bcc.", "The gap in r²SCAN+rVV10 is typically 20 to 30% too narrow, by our tests."], "caution": "The crystal's structure or ground state is in some doubt; see the notes after the results.", "structure": {"cell": {"a": 6.83, "b": 7.545, "c": 8.573, "alpha": 75.65, "beta": 75.42, "gamma": 67.86}, "sites": [["K", "2i", 0.1094, 0.2087, 0.1071], ["K", "2i", 0.3673, 0.5247, 0.3121], ["Sn", "2i", 0.3464, 0.065, 0.6908], ["Se", "2i", 0.1438, 0.4097, 0.7123], ["Se", "2i", 0.2698, 0.9448, 0.4578], ["Se", "2i", 0.3616, 0.8067, 0.9356]], "relaxed_in": "r²SCAN+rVV10", "starting_structure": "a calculated one from the Materials Project"}, "values": {"electron_mass_mₑ": 0.47, "electron_masses_by_direction_mₑ": {"at 10° from [01−1]": 0.37, "at 13° from [1−1−1]": 0.48, "at 15° from a": 0.63}, "electron_density_of_states_mass_mₑ": 0.44, "effective_density_of_conduction_states_at_300_K_per_cm3": 7.4e+18, "conduction_bottom_at": "Γ", "distance_to_the_next_conduction_band_eV": 0.39, "hole_mass_mₑ": 1.9, "hole_masses_by_direction_mₑ": {"at 15° from a": 0.79, "at 3° from c": 5.5, "at 3° from the normal to the ac plane": 9.8}, "hole_density_of_states_mass_mₑ": 4.2, "effective_density_of_valence_states_at_300_K_per_cm3": 2.1e+20, "valence_top_at": "Γ", "distance_to_the_next_valence_band_eV": 0.0}, "ground_state": {"method": "r²SCAN+rVV10", "program": "dft", "energy_above_hull_meV_per_atom": 8, "magnetic_order": "none"}, "notes_on_the_results": {"notes": ["The remaining notes are on the crystal's structure and ground state.", "The crystal lies 8 meV per atom above another structure of this formula, one built by analogy with a form of K₂SnTe₃, in space group Cmce."]}, "run_times": {"this_property": ["r²SCAN+rVV10 single point with band energies, 5 runs (12 atoms, 36 k-points): from 12 s (bands at 74 k-points) to 26 s (bands at 320 k-points) on 16 vCPUs (AMD EPYC), summing to 1.8 min.", "r²SCAN+rVV10 single point with band energies (12 atoms, 36 k-points, bands at 1 k-point): 19 s on 4 vCPUs (AMD EPYC).", "BoltzTraP2, band interpolation and Boltzmann transport (12 atoms, 7 bands, 598 irreducible k-points): 8 s on 4 vCPUs (AMD EPYC).", "Together these used 30 vCPU-minutes."]}}